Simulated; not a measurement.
{"formula": "Tl2CrCl3F", "space_group": "Cmmm", "property": "Bader charges", "method": {"name": "r²SCAN+U+rVV10 (U = 1 eV on Cr), with Bader's analysis of the density", "program": "our DFT code", "known_error": "In our tests on over 100 crystals, our DFT code's and VASP's mean charges of an element differed by 0.01 e in the median, and by about 0.3 e at most, in perchlorates, where our DFT code's match a calculation with all the electrons."}, "notes": ["A Bader charge is not an oxidation state: in a salt it's usually smaller, and in an alloy it also counts how the atoms share the space.", "Our own script averages the atoms' charges, and gives any maximum of the density on a bond between two like atoms of a non-metal or metalloid to those atoms.", "The values leave out spin–orbit coupling.", "The remaining notes are on the crystal's structure and ground state.", "In our tests on five chlorides and bromides, the gap in r²SCAN with a U was up to 1.5 eV too narrow. We have tested no fluoride, whose gap may be several eV too narrow.", "With spin–orbit coupling a gap in r²SCAN+U+rVV10 is usually too narrow, so it needn't be nearer the real one than the gap without.", "r²SCAN+U+rVV10 can choose the wrong magnetic order, or give one to a crystal that really has none.", "With a U, an order of the d orbitals can distort a crystal far more than it really does."], "caution": "The crystal's structure or ground state is in some doubt; see the notes after the results.", "values": {"mean_charges_e": {"Tl": 0.75, "Cr": 1.5, "Cl": -0.74, "F": -0.8}, "mean_basin_volumes_Å3": {"Tl": 28.0, "Cr": 10.8, "Cl": 26.7, "F": 14.1}}, "structure": {"cell": {"a": 5.339, "b": 15.396, "c": 3.92}, "sites": [["Tl", "4i", 0, 0.1586, 0], ["Cr", "2c", 0.5, 0, 0.5], ["Cl", "2d", 0, 0, 0.5], ["Cl", "4j", 0, 0.339, 0.5], ["F", "2b", 0.5, 0, 0]], "relaxed_in": "r²SCAN+U+rVV10 (U = 1 eV on Cr)", "starting_structure": "a calculated one from the Alexandria database"}, "ground_state": {"method": "r²SCAN+U+rVV10", "program": "our DFT code", "energy_above_hull_meV_per_atom": 0, "magnetic_order": "antiferromagnetic"}, "notes_on_the_results": {"notes": ["The remaining notes are on the crystal's structure and ground state.", "The crystal's relaxation began in space group Immm with 7 atoms in the primitive cell, and didn't keep that symmetry.", "The lowest calculated mixture of competing phases rests on the fitted energy of Cr, with which that metal's compounds are usually off by 0.1 eV for each of its atoms, and seldom by over 0.3. Alloys and other metal-rich compounds of Cr are left out in r²SCAN+U+rVV10, and one of them might lower the mixture."]}, "run_times": {"this_property": ["Our DFT code, r²SCAN+U+rVV10 single point with Bader charges (14 atoms, 144 k-points, spin-polarised): 2.6 min on 16 vCPUs (Intel Xeon)."]}}